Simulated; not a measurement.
{"formula": "La2MgTiO6", "space_group": "R-3", "property": "electric field gradients and quadrupole couplings", "method": {"name": "r²SCAN", "program": "dft", "known_error": "In our tests on 74 crystals, 83 quadrupole couplings of various elements lay typically 10% from the measured ones, and within 25% four times in five, though small ones can be far off."}, "notes": ["The gradients are for atoms at rest. Vzz is the tensor's principal value of largest size. A coupling is the size of eQVzz/h, for the isotope's tabulated quadrupole moment Q (Stone, IAEA, INDC(NDS)-0833, 2021).", "The remaining notes are on the crystal's structure and ground state.", "In a wide-gap oxide of Ti, V, Nb, Ta, Mo or W, the gap in r²SCAN is typically 0 to 15% below the measured edge of absorption, by our tests."], "values": {"sites": {"La": {"Vzz_1e21_V_per_m2": 11.1, "asymmetry": 0.0, "Vzz_axis": "along c", "isotope": "139La", "quadrupole_coupling_size_MHz": 55.3, "highest_NQR_line_MHz": 11.9}, "Mg": {"Vzz_1e21_V_per_m2": 0.37, "asymmetry": 0.0, "isotope": "25Mg", "quadrupole_coupling_size_MHz": 1.78, "highest_NQR_line_MHz": 0.535}, "Ti": {"Vzz_1e21_V_per_m2": 0.94, "asymmetry": 0.0, "isotope": "49Ti", "quadrupole_coupling_size_MHz": 5.63, "highest_NQR_line_MHz": 1.21}, "O": {"Vzz_1e21_V_per_m2": 1.41, "asymmetry": 0.24, "isotope": "17O", "quadrupole_coupling_size_MHz": 0.873, "highest_NQR_line_MHz": 0.259}}}, "structure": {"cell": {"a": 5.591, "c": 13.459}, "sites": [["La", "6c", 0, 0, 0.2499], ["Mg", "3a", 0, 0, 0], ["Ti", "3b", 0, 0, 0.5], ["O", "18f", 0.0101, 0.4348, 0.2487]], "relaxed_in": "r²SCAN", "starting_structure": "a calculated one from the Open Quantum Materials Database"}, "ground_state": {"method": "r²SCAN", "program": "dft", "energy_above_hull_meV_per_atom": 6, "magnetic_order": "none"}, "notes_on_the_results": {"notes": ["The remaining notes are on the crystal's structure and ground state.", "The crystal lies 6 meV per atom above another structure of this formula, a measured one (COD 1521493) in space group P2_1/c."]}, "run_times": {"this_property": ["r²SCAN single point with electric field gradients (10 atoms, 7×7×7 k-mesh): 10 s on 4 vCPUs (AMD EPYC)."]}}